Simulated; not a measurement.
{"formula": "CaLa2NiPt8", "space_group": "R-3m", "property": "orbital make-up of the electronic states", "method": {"name": "r²SCAN, with Löwdin's projections of the states", "program": "our DFT code", "known_error": "In our tests on 61 crystals, our DFT code and VASP agreed within 0.05 eV on a centre and 1 point on a share nine times in ten, but another choice of orbitals often changes a share by 10 to 60% of itself, and typically moves a centre by 0.1 eV, or by 0.3 for an early metal's d and 0.7 for a metal's p."}, "notes": ["Our DFT code projects the states on free atoms' orbitals, made orthogonal by Löwdin's method, and our own script averages over energy, so counts and shares are approximate.", "A shell's centre is the mean energy of the middle 80% of its filled states, over all its element's atoms, and its marks are the means around their 10% and 90% points. Its count includes its share of the bonds, so a formally empty shell has one too.", "Energies are from the Fermi level, and states are counted down to −12 eV, or −17 for La 5d. A shell may have gaps between its marks, so its centre is a mean and needn't be a level. Weight in a distant band can pull a mark far out, and the centre too.", "Densities of states are of both spins, and are converged to about 5%, except beside narrow peaks and in dips. Those at the Fermi level are averaged over about 0.1 eV, so beside a steep edge they take in its tail.", "The rest of the states lies in shells that aren't named, such as most elements' outer s, or in no orbital, as between the atoms. Most metals' empty p shells aren't projected on, so their neighbours' counts and shares take in part of that weight.", "The empty d shell of Ca is projected on for the shares, and not for the counts.", "The d shells of Ca and La are wide enough to take in part of the neighbours' states, so their weight in the filled states and at the Fermi level can be too high.", "The f shell of La is empty in the free atom, so its count is mixed in from other states, and its weight in the filled states and at the Fermi level depends much on the projection.", "These states are calculated without spin–orbit coupling, which would split Pt 5d.", "The remaining notes are on the crystal's structure and ground state.", "r²SCAN can give a metal moments that are too large, or that the real one lacks, and can choose the wrong order."], "caution": "The crystal's structure or ground state is in some doubt; see the notes after the results.", "structure": {"cell": {"a": 5.443, "c": 26.235}, "sites": [["Ca", "3a", 0, 0, 0], ["La", "6c", 0, 0, 0.139], ["Ni", "3b", 0, 0, 0.5], ["Pt", "6c", 0, 0, 0.3322], ["Pt", "18h", 0.1664, 0.8336, 0.2471]], "relaxed_in": "r²SCAN", "starting_structure": "a calculated one from the Open Quantum Materials Database"}, "values": {"filled_shells": {"La 5d": {"electrons_per_atom": 2.2, "centre_eV": -3.37, "lower_mark_eV": -5.8, "upper_mark_eV": -1.1}, "La 4f": {"electrons_per_atom": 0.2, "centre_eV": -2.47, "lower_mark_eV": -4.8, "upper_mark_eV": -0.7}, "Ni 3d": {"electrons_per_atom": 8.8, "centre_eV": -1.76, "lower_mark_eV": -3.6, "upper_mark_eV": -0.8}, "Pt 5d": {"electrons_per_atom": 9.0, "centre_eV": -3.3, "lower_mark_eV": -5.4, "upper_mark_eV": -1.1}}, "states_at_the_fermi_level_per_eV_per_atom": 0.55, "mean_states_per_eV_per_atom_in_ranges_from_the_fermi_level": {"−1.5 to 0 eV": 1.0, "−0.3 to 0 eV": 0.69, "0 to 0.3 eV": 0.65, "0 to 1.5 eV": 0.52}, "shares_at_the_fermi_level_percent": {"Pt 5d": 57, "Ni 3d": 12, "La 5d": 8, "Ca 3d": 3, "La 4f": 1, "the rest": 19}, "states_at_the_fermi_level_per_eV_per_atom_of_its_element": {"Ca 3d": 0.17, "La 5d": 0.28, "La 4f": 0.039, "Ni 3d": 0.76, "Pt 5d": 0.47}}, "ground_state": {"method": "r²SCAN", "program": "our DFT code", "energy_above_hull_meV_per_atom": 94, "magnetic_order": "ferromagnetic", "kind_of_order_is_decided_in_this_method": false}, "notes_on_the_results": {"notes": ["Within 1.5 eV of the Fermi level the density of states, per eV and atom and averaged over about 0.1 eV, is highest (1.86) at −1.15 eV. Within 1.5 eV of the Fermi level it is lowest (0.31) at +0.60 eV.", "The remaining notes are on the crystal's structure and ground state.", "The magnetic order is undecided, since the lowest states are too close to rank with confidence."]}, "run_times": {"this_property": ["Our DFT code, r²SCAN single point with density of states, 2 runs (12 atoms, 8×8×8 k-mesh, 14×14×14 k-mesh for the density of states, spin-polarised): 2.1 to 4.0 min each on 16 vCPUs (Intel Xeon).", "Of these, the runs added for the analysis of the shells (methods run: r²SCAN) used 64 vCPU-minutes.", "Of these, the runs added for the analysis of the Fermi level (methods run: r²SCAN) used 34 vCPU-minutes.", "A calculation may also rest on runs that weren't added for it."]}}